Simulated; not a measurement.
{"formula": "Cu4TeS3", "space_group": "Pmn2_1", "property": "Bader charges", "method": {"name": "r²SCAN, with Bader's analysis of the density", "program": "our DFT code", "known_error": "In our tests on over 100 crystals, our DFT code's and VASP's mean charges of an element differed by 0.01 e in the median, and by about 0.3 e at most, in perchlorates, where our DFT code's match a calculation with all the electrons."}, "notes": ["A Bader charge is not an oxidation state: in a salt it's usually smaller, and in an alloy it also counts how the atoms share the space.", "Our own script averages the atoms' charges, and gives any maximum of the density on a bond between two like atoms of a non-metal or metalloid to those atoms.", "Electrons between the atoms, as in an electride, count as an atom's unless the density has a maximum there.", "The values leave out spin–orbit coupling."], "values": {"mean_charges_e": {"Cu": 0.54, "Te": -0.05, "S": -0.71}, "mean_basin_volumes_Å3": {"Cu": 13.4, "Te": 30.6, "S": 22.3}}, "structure": {"cell": {"a": 7.416, "b": 6.344, "c": 6.414}, "sites": [["Cu", "2a", 0, 0.1634, 0], ["Cu", "2a", 0, 0.7925, 0.459], ["Cu", "4b", 0.2234, 0.6483, 0.9584], ["Te", "2a", 0, 0.1621, 0.6078], ["S", "2a", 0, 0.8269, 0.1129], ["S", "4b", 0.2495, 0.3307, 0.1105]], "relaxed_in": "r²SCAN", "starting_structure": "a calculated one from the Alexandria database"}, "ground_state": {"method": "r²SCAN", "program": "our DFT code", "energy_above_hull_meV_per_atom": 36, "magnetic_order": "none"}, "run_times": {"this_property": ["Our DFT code, r²SCAN single point with Bader charges (16 atoms, 300 k-points): 40 s on 16 vCPUs (AMD EPYC)."]}}